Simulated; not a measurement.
{"conductor": "PtAl2 (fluorite)", "space_group": "Fm-3m (225)", "shape": "a free-standing (110) film", "atoms_in_the_bare_cut's_repeat": "Al2Pt", "nominal_thickness_nm_at_r²SCAN's_lattice": 0.21, "series": ["The (110) films of PtAl2 (fluorite)"], "about": "The ballistic conductance counts the channels that are open along the current, with the atoms at rest. It's the most that this perfect periodic structure could pass, with ideal contacts, and isn't a resistivity: a real line conducts far less once it's longer than a mean free path, and roughness can scatter its surface's states most.", "method": "Plane-wave PAW DFT in VASP, in r²SCAN, PBEsol, RPBE and PBEsol+SOC, at 450 eV, with the datasets Al and Pt, about 15 Å of vacuum and no dipole correction. The structure is r²SCAN's, and in PBEsol and RPBE it's scaled evenly to that method's own bulk volume, without being relaxed again. PBEsol+SOC adds spin–orbit coupling to PBEsol's converged potential, without further self-consistency. The self-consistent run, which gives the work function, has a Gaussian smearing of 0.06 eV, and k-points that span 60 Å or more. In its fixed potential we took the bands and their slopes at 241 k-points in r²SCAN, on a mesh that is 2 times as fine near the Fermi level. Our own script then continued each level linearly across its cell of that mesh, found the chemical potential at 300 K, and averaged the number of open channels over the electrons' energies. The bulk's values are calculated likewise, along the same direction. The nominal thickness is that of a layer that holds the conductor's atoms at the bulk's mean volume for an atom. The excess energy is at 0 K, over as much of the bulk crystal as its atoms make. 1 fΩ m² is 10⁻¹⁵ Ω m², and one quantum is 77.5 µS.", "structure_found_by": "It's a flat cut through the crystal. It keeps r²SCAN's bulk lattice along its plane, in the shortest repeat. PBEsol relaxed all its atoms, both as cut and from a shaken start with no symmetry. The shaken one ended no lower, to within 4 meV, so r²SCAN then relaxed the other. Longer repeats and other packings weren't searched, so it needn't be the lowest form, and a real film might reconstruct or break up. r²SCAN's relaxation has 0.1 eV of smearing, and k-points that span 40 Å or more. With those it also tried a start with parallel moments. No moment of 0.1 μB stayed that lowers the cell by 3 meV, so the final runs start with no spin.", "tests": "Our sums gave free electrons' exact conductance within 1% in one, two and three dimensions, but they can miscount at a node or a small gap, usually upwards, unless the mesh there is very fine. Several metals' bulk conductances are within about 1% of those that a second code, our DFT code, gave by another method, and CoSi's and CuAl2's within 3%. A finer mesh moved most tested bulks' by at most about 1%. In seven films, of Cu, Ru, Mo, NiAl, MoP, CoSi and NbAs, a cutoff of 600 eV, 5 Å more vacuum, denser k-points or a finer mesh for the bands moved r²SCAN's conductance by at most 1.1%, its excess energy by 0.4% and its work function by 0.03 eV (0.7%). ", "lab_check": "The conductance hasn't been checked against measurements. The work functions missed our check, on 24 clean faces of ten elements, in films of 1.5 nm or more, against Derry, Kern and Worth's recommended values (as arXiv:1902.07811 quotes them). On average r²SCAN's were 0.28 eV (5.9%) off, PBEsol's 0.20 eV (4.2%) and RPBE's 0.41 eV (8.7%), mostly too low, where our mark was 5%. Their changes between faces were 38 to 43% off, against a mark of 35%, though about 89% had the right sign.", "results": {"r²SCAN": {"ballistic_conductance_along": {"[1-10]": {"in_quanta_of_2e2_over_h_per_nm_of_width": 3.42, "per_area_of_the_cross_section_per_fOhm_m2": 1.27, "the_bulk's_per_fOhm_m2": 0.89, "over_the_bulk's": 1.43, "quanta_with_the_chemical_potential_shifted_by_eV": {"-0.2": 2.73, "-0.1": 3.09, "+0.1": 3.74, "+0.2": 4.11}, "conductivity_over_the_bulk's_if_all_states_had_one_lifetime": 1.37}, "[001]": {"in_quanta_of_2e2_over_h_per_nm_of_width": 2.67, "per_area_of_the_cross_section_per_fOhm_m2": 0.992, "the_bulk's_per_fOhm_m2": 0.921, "over_the_bulk's": 1.08, "quanta_with_the_chemical_potential_shifted_by_eV": {"-0.2": 2.13, "-0.1": 2.41, "+0.1": 2.91, "+0.2": 3.09}, "conductivity_over_the_bulk's_if_all_states_had_one_lifetime": 0.862}}, "density_of_states_at_the_chemical_potential_per_eV_and_atom_of_the_conductor": 0.567, "the_bulk's_density_of_states": 0.376, "work_function_eV": 4.46, "excess_energy_eV_per_atom": 1.556, "excess_energy_per_nominal_surface_J_m2": 1.52}, "PBEsol": {"lengths_scaled_by": 0.9993, "ballistic_conductance_along": {"[1-10]": {"in_quanta_of_2e2_over_h_per_nm_of_width": 3.4, "per_area_of_the_cross_section_per_fOhm_m2": 1.27, "the_bulk's_per_fOhm_m2": 0.89, "over_the_bulk's": 1.42, "quanta_with_the_chemical_potential_shifted_by_eV": {"-0.2": 2.69, "-0.1": 3.06, "+0.1": 3.75, "+0.2": 4.11}, "conductivity_over_the_bulk's_if_all_states_had_one_lifetime": 1.35}, "[001]": {"in_quanta_of_2e2_over_h_per_nm_of_width": 2.67, "per_area_of_the_cross_section_per_fOhm_m2": 0.991, "the_bulk's_per_fOhm_m2": 0.922, "over_the_bulk's": 1.08, "quanta_with_the_chemical_potential_shifted_by_eV": {"-0.2": 2.07, "-0.1": 2.39, "+0.1": 2.92, "+0.2": 3.08}, "conductivity_over_the_bulk's_if_all_states_had_one_lifetime": 0.843}}, "density_of_states_at_the_chemical_potential_per_eV_and_atom_of_the_conductor": 0.597, "the_bulk's_density_of_states": 0.392, "work_function_eV": 4.48, "excess_energy_eV_per_atom": 1.566, "excess_energy_per_nominal_surface_J_m2": 1.53}, "RPBE": {"lengths_scaled_by": 1.0129, "ballistic_conductance_along": {"[1-10]": {"in_quanta_of_2e2_over_h_per_nm_of_width": 3.27, "per_area_of_the_cross_section_per_fOhm_m2": 1.2, "the_bulk's_per_fOhm_m2": 0.865, "over_the_bulk's": 1.39, "quanta_with_the_chemical_potential_shifted_by_eV": {"-0.2": 2.45, "-0.1": 2.91, "+0.1": 3.62, "+0.2": 4.01}, "conductivity_over_the_bulk's_if_all_states_had_one_lifetime": 1.28}, "[001]": {"in_quanta_of_2e2_over_h_per_nm_of_width": 2.62, "per_area_of_the_cross_section_per_fOhm_m2": 0.961, "the_bulk's_per_fOhm_m2": 0.899, "over_the_bulk's": 1.07, "quanta_with_the_chemical_potential_shifted_by_eV": {"-0.2": 1.99, "-0.1": 2.33, "+0.1": 2.88, "+0.2": 3.11}, "conductivity_over_the_bulk's_if_all_states_had_one_lifetime": 0.85}}, "density_of_states_at_the_chemical_potential_per_eV_and_atom_of_the_conductor": 0.617, "the_bulk's_density_of_states": 0.403, "work_function_eV": 4.26, "excess_energy_eV_per_atom": 1.263, "excess_energy_per_nominal_surface_J_m2": 1.2}, "PBEsol+SOC": {"lengths_scaled_by": 0.9993, "ballistic_conductance_along": {"[1-10]": {"in_quanta_of_2e2_over_h_per_nm_of_width": 3.06, "per_area_of_the_cross_section_per_fOhm_m2": 1.14, "the_bulk's_per_fOhm_m2": 0.857, "over_the_bulk's": 1.33, "quanta_with_the_chemical_potential_shifted_by_eV": {"-0.2": 2.47, "-0.1": 2.79, "+0.1": 3.32, "+0.2": 3.41}, "conductivity_over_the_bulk's_if_all_states_had_one_lifetime": 1.28}, "[001]": {"in_quanta_of_2e2_over_h_per_nm_of_width": 2.62, "per_area_of_the_cross_section_per_fOhm_m2": 0.972, "the_bulk's_per_fOhm_m2": 0.869, "over_the_bulk's": 1.12, "quanta_with_the_chemical_potential_shifted_by_eV": {"-0.2": 2.03, "-0.1": 2.34, "+0.1": 2.86, "+0.2": 3.01}, "conductivity_over_the_bulk's_if_all_states_had_one_lifetime": 0.831}}, "density_of_states_at_the_chemical_potential_per_eV_and_atom_of_the_conductor": 0.6, "the_bulk's_density_of_states": 0.395}}, "agreement_on_the_conductance_per_area": {"[1-10]": {"range_across_methods_as_percent_of_their_mean": 11, "it_is": "above the bulk's in every method"}, "[001]": {"range_across_methods_as_percent_of_their_mean": 3, "it_is": "above the bulk's in every method"}}, "inside_the_film": {"about": "In r²SCAN. The shares of the conductance along [1-10] weigh each state by its projections on the atoms' spheres, which favour d orbitals.", "layers": 1, "percent_of_the_conductance_by_layer_from_the_top": [["Al2Pt", 100.0]]}, "structure_in_r²SCAN": {"repeat_A": [[4.172, 0.0, 0.0], [0.0, 5.9, 0.0]], "currents'_directions": {"[1-10]": [1.0, 0.0, 0.0], "[001]": [0.0, 1.0, 0.0]}, "atoms_A": [["Pt", 2.086, 2.95, 7.5], ["Al", 0.0, 4.365, 7.5], ["Al", 0.0, 1.535, 7.5]]}, "run_times": ["r²SCAN relaxation of a bulk crystal, in VASP, 2 runs (3 atoms): 27 to 54 s each on 16 vCPUs (Intel Xeon).", "r²SCAN bands of a bulk crystal, in VASP (3 atoms): 103 s on 32 vCPUs (Intel Xeon).", "PBEsol relaxation of a bulk crystal, in VASP, 2 runs (3 atoms): 10 to 24 s each on 16 vCPUs (Intel Xeon).", "PBEsol bands of a bulk crystal, in VASP (3 atoms): 41 s on 32 vCPUs (AMD EPYC).", "RPBE relaxation of a bulk crystal, in VASP, 2 runs (3 atoms): 9 to 19 s each on 16 vCPUs (AMD EPYC, Intel Xeon).", "RPBE bands of a bulk crystal, in VASP (3 atoms): 67 s on 32 vCPUs (AMD EPYC).", "PBEsol bands with spin–orbit coupling of a bulk crystal, in VASP (3 atoms): 295 s on 32 vCPUs (Intel Xeon).", "PBEsol relaxation of a film, in VASP, 2 runs (3 atoms): 23 to 72 s each on 16 vCPUs (AMD EPYC, Intel Xeon).", "r²SCAN relaxation of a film, in VASP (3 atoms): 146 s on 16 vCPUs (Intel Xeon).", "r²SCAN single point of a film, in VASP (3 atoms): 112 s on 16 vCPUs (Intel Xeon).", "r²SCAN bands of a film, in VASP (3 atoms): 1,110 s on 16 vCPUs (AMD EPYC).", "r²SCAN single point of a bulk crystal, in VASP (3 atoms): 194 s on 16 vCPUs (Intel Xeon).", "PBEsol bands of a film, in VASP (3 atoms): 275 s on 16 vCPUs (AMD EPYC).", "PBEsol single point of a bulk crystal, in VASP (3 atoms): 68 s on 16 vCPUs (AMD EPYC).", "RPBE bands of a film, in VASP (3 atoms): 206 s on 16 vCPUs (Intel Xeon).", "RPBE single point of a bulk crystal, in VASP (3 atoms): 63 s on 16 vCPUs (AMD EPYC).", "PBEsol bands with spin–orbit coupling of a film, in VASP (3 atoms): 743 s on 16 vCPUs (Intel Xeon)."]}